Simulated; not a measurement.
{"formula": "Li3Ni4O8", "space_group": "C2/m", "property": "relaxed structure and formation energy", "method": {"name": "r²SCAN+U (U = 2.4 eV on Ni)", "program": "dft", "known_error": "On oxides and halides with a U in our tests, it missed measured formation enthalpies by 0.03 eV per atom and volumes by 1% on average. Its competing phases and elements may have used any of our builds. Put on one zero, their energies agreed within 0.13 meV per atom in nine of ten, but about one magnetic run in fifty ended in another state."}, "notes": ["A learned potential took the relaxation's first steps, and DFT finished it. No distortion of lower symmetry was looked for, except any that an order of spins or orbitals brings, so the crystal may be unstable against one.", "The hull is built from a list of measured and predicted phases of these elements, in the same method. Most of those were relaxed by a learned potential and then loosely by DFT, which in a few left the potential's cell as it was.", "The energies of the metals with a U, and of O₂, F₂ and Cl₂, each have a shift that is fitted to measured formation enthalpies.", "A label such as Li1 counts that element's sites, in the structure's order.", "The formation energy is relative to bcc Li, Ni's fitted energy and O₂'s fitted energy.", "The relaxed crystal is itself among the listed phases, one from the Materials Project.", "In our tests on oxides, the gap in r²SCAN with a U missed measured ones by 0.5 eV on average, and was about as often too wide as too narrow.", "r²SCAN+U can choose the wrong magnetic order, or give one to a crystal that really has none."], "caution": "Some of these results are doubtful; see the notes after them.", "structure": {"cell": {"a": 10.103, "b": 5.538, "c": 5.751, "beta": 124.47}, "sites": [["Li", "2a", 0, 0, 0], ["Li", "4e", 0.25, 0.25, 0], ["Ni", "2c", 0, 0, 0.5], ["Ni", "2d", 0, 0.5, 0.5], ["Ni", "4f", 0.25, 0.25, 0.5], ["O", "4i", 0.2233, 0, 0.7044], ["O", "4i", 0.2475, 0, 0.2796], ["O", "8j", 0.001, 0.2469, 0.7202]], "relaxed_in": "r²SCAN+U (U = 2.4 eV on Ni)", "before_relaxation": {"source": "a calculated one from the Materials Project", "space_group": "C2/m", "cell": {"a": 10.087, "b": 5.535, "c": 5.724, "beta": 124.54}, "sites": [["Li", "2a", 0, 0, 0], ["Li", "4e", 0.25, 0.25, 0], ["Ni", "2c", 0, 0, 0.5], ["Ni", "2d", 0, 0.5, 0.5], ["Ni", "4f", 0.25, 0.25, 0.5], ["O", "4i", 0.2239, 0, 0.7057], ["O", "4i", 0.2475, 0, 0.2786], ["O", "8j", 0.0002, 0.2475, 0.7207]]}}, "values": {"formation_energy_eV_per_atom": -1.365, "energy_above_hull_meV_per_atom": 18, "band_gap_eV": 0.33, "gap_is_direct": false, "least_direct_gap_eV": 0.8, "density_g_per_cm3": 4.8, "volume_Å3_per_atom": 8.84, "magnetic_order": "ferrimagnetic", "kind_of_order_is_decided_in_this_method": true, "net_moment_μB_per_formula_unit": 1.0, "dimensions_of_bonding": 3, "is_polar": false, "nearest_neighbours_Å": {"Ni–O": 1.86, "Li–O": 2.07}, "neighbours": {"Li1 and Li2": "6 O at 2.07 to 2.13 Å [LiO₆ octahedron, angles 80 to 100°]", "Ni1": "6 O at 1.86 Å [NiO₆ octahedron, angles 85 to 95°]", "Ni2 and Ni3": "6 O at 1.87 to 2.11 Å [NiO₆ octahedron, uneven bonds, angles 80 to 100°]", "O1": "3 Ni (1 at 1.86 and 2 at 1.93 Å) and 2 Li at 2.09 Å", "O2": "3 Ni (2 at 1.87 and 1 at 2.11 Å) and 3 Li (1 at 2.07 and 2 at 2.13 Å)", "O3": "3 Ni (1 at 1.86, 1 at 1.89 and 1 at 2.10 Å) and 2 Li at 2.08 and 2.12 Å"}, "shortest_distances_of_other_pairs_Å": {"Li–Li": 2.77, "Ni–Ni": 2.77, "Li–Ni": 2.88}, "lowest_mixture_of_other_formulas": [{"formula": "Li2NiO3", "space_group": "C2/m", "share_of_atoms": 0.436, "formation_energy_eV_per_atom": -1.604, "structure_is_from": "the Materials Project"}, {"formula": "LiNi2O4", "space_group": "P4_332", "share_of_atoms": 0.382, "formation_energy_eV_per_atom": -1.234, "structure_is_from": "the Materials Project"}, {"formula": "Ni7O8", "space_group": "Fm-3m", "share_of_atoms": 0.182, "formation_energy_eV_per_atom": -1.166, "structure_is_from": "our own calculations"}], "energy_above_that_mixture_meV_per_atom": 18}, "notes_on_the_results": {"notes": ["Through its 6 O, each Li shares edges with 4 Li and 6 Ni, and corners with 6 Ni. Through its 6 O, Ni1 shares edges with 6 Li and 6 Ni. Through their 6 O, Ni2 and Ni3 each share edges with 4 Li and 6 Ni, and corners with 6 Li.", "Another structure of this formula, one from the Materials Project in space group C2, is level with the crystal, and has nearly the same volume.", "Occupations of the d shells' natural orbitals, out of 1 for each spin, with U = 2.4 eV on Ni: Ni1, majority 1.00 × 3, 0.55, 0.53 and minority 1.00, 0.99 × 2, 0.54, 0.53; Ni2, majority 1.00 × 2, 0.99 × 2, 0.59 and minority 1.00 × 2, 0.99, 0.36, 0.23; Ni3, majority 1.00 × 2, 0.99 × 2, 0.59 and minority 1.00 × 2, 0.99, 0.35, 0.24.", "The electrons with a U may settle in several states, and this is the lowest that a search found in this cell.", "The band gap runs from the top of the valence bands at Γ in the minority spin to the bottom of the conduction bands at the zone-boundary point k = (0.5, 0.5, −0.5) in the other. The least direct gap within one spin lies at a point near k = (0.17, 0.34, −0.46). Here k is in the reciprocal axes of the conventional cell."]}, "run_times": {"relaxation_and_ground_state": ["r²SCAN+U single point, 10 runs (15 atoms): from 14 s (144 k-points, light settings) to 48 s (4×4×4 k-mesh, spin-polarised) on 4 vCPUs (Intel Xeon), summing to 5.0 min.", "r²SCAN+U single point, 13 runs (spin-polarised): from 18 s (15 atoms, 320 k-points) to 55 s (30 atoms, 72 k-points, light settings) on 16 vCPUs (Intel Xeon), summing to 6.2 min.", "r²SCAN+U search for the lowest filling of the orbitals, 3 runs (15 atoms, spin-polarised, light settings): from 30 s (3×3×3 k-mesh) to 67 s (16 k-points) on 4 vCPUs (Intel Xeon), summing to 2.2 min.", "r²SCAN+U relaxation (15 atoms, 144 k-points, spin-polarised, 7 steps): 24 s on 16 vCPUs (Intel Xeon).", "r²SCAN+U single point with band energies, 2 runs (15 atoms, 320 k-points, spin-polarised): 18 s (bands at 27 k-points) and 39 s (bands at 273 k-points) on 16 vCPUs (Intel Xeon).", "Together these used 2.5 vCPU-hours."]}}